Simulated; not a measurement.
{"formula": "Sr3SnRuO7", "space_group": "I4mm", "property": "orbital make-up of the electronic states", "method": {"name": "r²SCAN, with Löwdin's projections of the states", "program": "our DFT code", "known_error": "In our tests on 61 crystals, our DFT code and VASP agreed within 0.05 eV on a centre and 1 point on a share nine times in ten, but another choice of orbitals often changes a share by 10 to 60% of itself, and typically moves a centre by 0.1 eV, or by 0.3 for an early metal's d and 0.7 for a metal's p."}, "notes": ["Our DFT code projects the states on free atoms' orbitals, made orthogonal by Löwdin's method, and our own script averages over energy, so counts and shares are approximate.", "A shell's centre is the mean energy of the middle 80% of its filled states, over all its element's atoms, and its marks are the means around their 10% and 90% points. Its count includes its share of the bonds, so a formally empty shell has one too.", "What a shell has below the lowest energy that is counted, as in the 2s bands of N, O and F, is left out, so its count can be short.", "Energies are from the Fermi level, and states are counted down to −12 eV, or −17 for Sn 5s. A shell may have gaps between its marks, so its centre is a mean and needn't be a level. Weight in a distant band can pull a mark far out, and the centre too.", "Densities of states are of both spins, and are converged to about 5%, except beside narrow peaks and in dips. Those at the Fermi level are averaged over about 0.1 eV, so beside a steep edge they take in its tail.", "The rest of the states lies in shells that aren't named, such as most elements' outer s, or in no orbital, as between the atoms. Most metals' empty p shells aren't projected on, so their neighbours' counts and shares take in part of that weight.", "The empty d shell of Sr is projected on for the shares, and not for the counts.", "The d shell of Sr is wide enough to take in part of the neighbours' states, so its weight at the Fermi level can be too high.", "These states are calculated without spin–orbit coupling, which would split Sn 5p.", "The remaining notes are on the crystal's structure and ground state.", "Without a U, r²SCAN can turn an insulating oxide or halide with moments into a metal.", "The magnetic orders were compared without spin–orbit coupling, which is strong on Ru, and can change which is lowest.", "r²SCAN can give a metal moments that are too large, or that the real one lacks, and can choose the wrong order."], "caution": "The crystal's structure or ground state is in some doubt; see the notes after the results.", "structure": {"cell": {"a": 3.982, "c": 20.671}, "sites": [["Sr", "2a", 0, 0, 0], ["Sr", "2a", 0, 0, 0.1806], ["Sr", "2a", 0, 0, 0.3709], ["Sn", "2a", 0, 0, 0.7823], ["Ru", "2a", 0, 0, 0.5844], ["O", "2a", 0, 0, 0.4879], ["O", "2a", 0, 0, 0.6823], ["O", "2a", 0, 0, 0.8823], ["O", "4b", 0, 0.5, 0.086], ["O", "4b", 0, 0.5, 0.2804]], "relaxed_in": "r²SCAN", "starting_structure": "a calculated one, made by putting other elements into a structure from the Materials Project or the Crystallography Open Database and relaxing it with the learned potential PET-OMat"}, "values": {"filled_shells": {"Sn 5s": {"electrons_per_atom": 0.5, "centre_eV": -8.52, "lower_mark_eV": -9.8, "upper_mark_eV": -5.6}, "Sn 5p": {"electrons_per_atom": 0.9, "centre_eV": -5.73, "lower_mark_eV": -7.8, "upper_mark_eV": -3.6}, "Ru 4d": {"electrons_per_atom": 5.9, "centre_eV": -4.07, "lower_mark_eV": -7.1, "upper_mark_eV": -0.5}, "O 2p": {"electrons_per_atom": 5.2, "centre_eV": -3.8, "lower_mark_eV": -6.6, "upper_mark_eV": -2.2}}, "states_at_the_fermi_level_per_eV_per_atom": 0.19, "mean_states_per_eV_per_atom_in_ranges_from_the_fermi_level": {"−1.5 to 0 eV": 0.2, "−0.3 to 0 eV": 0.21, "0 to 0.3 eV": 0.15, "0 to 1.5 eV": 0.15}, "shares_at_the_fermi_level_percent": {"Ru 4d": 65, "O 2p": 29, "Sr 4d": 3, "the rest": 2}, "states_at_the_fermi_level_per_eV_per_atom_of_its_element": {"Sr 4d": 0.025, "Sn 5s": 0.001, "Sn 5p": 0.003, "Ru 4d": 1.48, "O 2p": 0.094}}, "ground_state": {"method": "r²SCAN", "program": "our DFT code", "energy_above_hull_meV_per_atom": 32, "magnetic_order": "ferromagnetic", "kind_of_order_is_decided_in_this_method": false}, "notes_on_the_results": {"notes": ["Within 1.5 eV of the Fermi level the density of states, per eV and atom and averaged over about 0.1 eV, is highest (0.38) at −1.30 eV. It stays above half of that from −1.43 to −0.63 eV. Within 1.5 eV of the Fermi level it is lowest (0.031) at −0.35 eV.", "The remaining notes are on the crystal's structure and ground state.", "The magnetic order is undecided, since the lowest states are too close to rank with confidence."]}, "run_times": {"this_property": ["Our DFT code, r²SCAN single point with density of states, 2 runs (12 atoms, 9×9×9 k-mesh, 17×17×17 k-mesh for the density of states, spin-polarised): 1.9 min each on 16 vCPUs (AMD EPYC).", "Of these, the runs added for the analysis of the shells (methods run: r²SCAN) used 30 vCPU-minutes.", "Of these, the runs added for the analysis of the Fermi level (methods run: r²SCAN) used 31 vCPU-minutes.", "A calculation may also rest on runs that weren't added for it."]}}